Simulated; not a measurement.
{"formula": "HfMo2O8", "space_group": "C2/c", "property": "effective masses", "method": {"name": "r²SCAN without spin–orbit coupling or phonons, as the bare bands' conductivity masses, averaged over each edge's carriers at 300 K", "program": "The DFT code and BoltzTraP2 26.3.1"}, "notes": ["A carrier's mass is the harmonic mean over directions.", "The distance to the next band is the least at one k-point, among the states within 0.1 eV of the edge.", "Coordinates of k are in the reciprocal axes of the conventional cell.", "The remaining notes are on the crystal's structure and ground state.", "In a wide-gap oxide of Ti, V, Nb, Ta, Mo or W, the gap in r²SCAN is typically 0 to 15% below the measured edge of absorption, by our tests."], "caution": "Some of these results are doubtful; see the notes after them.", "values": {"electron_mass_mₑ": 2.0, "electron_masses_by_direction_mₑ": {"at 13° from c": 1.2, "at 13° from the normal to the bc plane": 2.6, "along b": 2.9}, "electron_density_of_states_mass_mₑ": 2.0, "effective_density_of_conduction_states_at_300_K_per_cm3": 6.9e+19, "conduction_bottom_at": "Γ", "distance_to_the_next_conduction_band_eV": 0.16, "hole_mass_mₑ": 3.8, "hole_masses_by_direction_mₑ": {"at 10° from a": 2.5, "along b": 4.1, "at 10° from the normal to the ab plane": 6.9}, "hole_density_of_states_mass_mₑ": 6.2, "effective_density_of_valence_states_at_300_K_per_cm3": 3.9e+20, "valence_top_at": "near k = (0.12, 0, 0.37)", "distance_to_the_next_valence_band_eV": 0.0}, "structure": {"cell": {"a": 11.455, "b": 7.881, "c": 7.444, "beta": 122.29}, "sites": [["Hf", "4e", 0, 0.0192, 0.25], ["Mo", "8f", 0.2179, 0.2781, 0.7577], ["O", "8f", 0.093, 0.1127, 0.5799], ["O", "8f", 0.1334, 0.4629, 0.6639], ["O", "8f", 0.1451, 0.2034, 0.2872], ["O", "8f", 0.1533, 0.1644, 0.9381]], "relaxed_in": "r²SCAN", "starting_structure": "a calculated one from the Materials Project"}, "ground_state": {"method": "r²SCAN", "program": "dft", "energy_above_hull_meV_per_atom": 0, "magnetic_order": "none"}, "notes_on_the_results": {"notes": ["HSE06 puts the valence top at zone-boundary point k = (1, 0, 0), so the holes' masses may differ from these."], "on_the_method": {"known_error": "We have no test on bands as narrow as its holes', whose masses depend strongly on the functional, and whose real carriers often hop as small polarons, while in our tests the electrons' masses of 12 semiconductors were 8% off HSE06's."}}, "run_times": {"this_property": ["r²SCAN single point with band energies, 5 runs (22 atoms, 36 k-points): from 14 s (bands at 68 k-points) to 41 s (bands at 287 k-points) on 16 vCPUs, summing to 2.1 min.", "r²SCAN single point with band energies, 2 runs (22 atoms, 36 k-points): 9 s (bands at 5 k-points) and 10 s (bands at 1 k-point) on 4 vCPUs (AMD EPYC).", "BoltzTraP2, band interpolation and Boltzmann transport (22 atoms, 11 bands, 562 irreducible k-points): 29 s on 4 vCPUs (AMD EPYC).", "Together these used 36 vCPU-minutes."]}}